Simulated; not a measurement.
{"what": "the O 1s XPS line, atom by atom", "series": ["the O 1s line in this stack, by the atom's bonds and depth, with typical atoms of the commonest and the most unlike bondings", "the core lines of orthorhombic Hf₀.₅Zr₀.₅O₂ between electrodes, by the electrode", "the O 1s line of O in each bonding at an interface, from that of the orthorhombic Hf₀.₅Zr₀.₅O₂ there, by the stack"], "stack": "orthorhombic Hf₀.₅Zr₀.₅O₂ between TiN(111) electrodes with 5.6 more O per nm²", "model": "The clean cell has 374 atoms and an area of 160 Å², with sides of 15.2 and 10.5 Å. It repeats the electrode and the oxide with no vacuum, so it's a shorted capacitor with two interfaces, whose outer planes of metal are 18.1 Å apart. The electrode is 7 atomic planes of rock-salt TiN(111), ending in Ti. It's strained by +1.6% and +1.3% in the plane, to fit the oxide, which has r²SCAN's lattice. The oxide has 9 O atoms beyond its formula for each interface. Its interior is polarised across the layers, from interface 2 towards interface 1, and its planes of Hf and Zr alternate. From interface 1 to 2, its planes of 12 cations have 20, 24, 25, 24, 24, 24 and 21 O atoms before, between and after them. The oxide's first layer at interface 1 is polarised the other way, which makes a head-to-head wall about 5 Å in, with an extra O atom. The learned potential PET-MAD annealed its faces from 2200 K, with springs that kept the electrode whole and the layers from mixing. r²SCAN took the lowest of 3 such stacks, tried 14 local disturbances on it (none of the last round lowered it by over 0.06 eV), and relaxed its atoms and period. It is one model, and a real interface has many structures. The Zr atoms at the head-to-head wall can trap electrons, which then count in the charge state of a defect beside them.", "method": "XPS binding energies by ΔSCF in VASP 6.6.1, with plane waves to 420 eV and PAW potentials, in the meta-GGA r²SCAN, the meta-GGA LAK and the GGA PBEsol, each self-consistent. A binding energy is the total energy with one core electron taken from one atom, less the ground state's, with the atoms held. The valence electrons relax about the hole. The hole is spherical and has no spin, and the other core electrons are frozen, so there are no multiplets, spin–orbit splittings, satellites or widths. The structures were relaxed beforehand in our DFT code's r²SCAN. The runs have the one k-point (¼, ¼, 0), 0.2 eV of Gaussian smearing and no spin. The electron goes to the Fermi level, so the cell stays neutral. The hole's periodic images are removed by this study's own model of a Gaussian charge between grounded plates, with the oxide's calculated optical permittivity. The metal's electrons screen the hole, partly on its own atom, whose gain is counted in the bands within about 1 eV of the Fermi level. Holes are made only in the metal and within about 5.5 Å of it, since in so small a cell a further one and its images can pull the oxide's conduction band down to the Fermi level. The PAW files are Hf_sv_GW, N, O, Ti_sv and Zr_sv. Where mixing didn't settle, a run went on by direct minimisation, and any error from FEXCP is that first try's.", "known_errors": "Against measurements, this study's HSE06 values (r²SCAN's at metals) were off on average by 0.32 eV (28.4%) in 55 shifts of atoms at interfaces or defects (with the right sign in 50 of the 51 of 0.3 eV or more), 0.33 eV (12.1%) in 16 shifts between layers (with the right sign in 16 of the 16 of 0.3 eV or more) and 0.42 eV (42% of a typical shift of 1 eV) in 38 lines counted from another element's or from a metal's Fermi level. Our marks are 25% with nine right signs in ten for each of the first two groups, and 0.5 eV for the third. By those, the first misses. Without GeO₂'s values, whose miss led us to change Ge's PAW file, the first group was 0.29 eV (26.6%) off, and the first misses. 49 more measured values have no calculated one. A measured peak's assignment to a bonding is itself often inferred, and some were measured on another shell, as Ga's and Ge's 3d. Of the shifts in the first two groups, O's 12 were 0.50 eV (32.1%) off. As a test of the frozen core, HSE06's shifts between gas molecules were set against all-electron ΔSCF in PySCF: O 1s was, on average over 15 shifts, 0.02 eV (1%) off. The oxide's binding energies include this model's interface dipole, and are probably too high: against 18 measurements, such stacks' barriers for electrons in our DFT code's HSE06 were 0.8 eV off on average (25%) with oxidised interfaces and 1.3 eV (42%) with stoichiometric ones, mostly too low. In r²SCAN, in two stacks on Ru, a 4 × 4 mesh of k-points lowered the metal's line by 0.12 to 0.13 eV, which can be most of a metal atom's shift, and six of the oxide's by up to 0.06 eV (6% of a shift of 1 eV). In four stacks, twice the area moved eight of the oxide's lines by −0.07 to +0.12 eV. It raised most those whose hole draws part of an electron into the oxide, as happens where the barrier is low. ", "notes": ["No value is given where the hole and its periodic images pull an empty level of the oxide down to the Fermi level, and so draw electrons from the metal, which sudden photoemission need not do. That is so in r²SCAN, LAK and PBEsol for O186, O174 and O188."], "conventions": "A shift is positive where the binding energy is higher, and counts from a layer's mean line in the clean stack: O 1s from that of the orthorhombic Hf₀.₅Zr₀.₅O₂. A mean line is that of the layer's regular inner atoms, with their mean initial state and the mean screening of up to three of them. In the oxide they are those 3 to 5.5 Å from the metal, which screens them more than it would a thick film, and so unevenly that this zero is uncertain by a few tenths of an eV. A shift's initial-state part is that of the core's Kohn–Sham level in the ground state, and its final-state part is the rest, which comes from how the hole is screened. Each binding energy is calculated as a difference from the same line in a gas, and put on an absolute scale by the measured O 1s at 539.9 eV in H₂O (as given in Huang, J. Chem. Theory Comput., 20, 7990, 2024). A shift uses no measured value. Bader charges are our DFT code's, in r²SCAN, without the hole. Atoms keep their numbers in the clean stack. A depth counts from the plane that divides two layers, which an interface's own atoms can lie on either side of.", "mean_lines": [{"line": "O 1s", "layer": "orthorhombic Hf₀.₅Zr₀.₅O₂", "inner_atoms": 49, "of_which_a_hole_counts_in_the_mean": 1, "shift_eV": "the zero", "O 1s binding energy from the Fermi level, eV": {"r²SCAN": 531.78, "LAK": 531.75, "PBEsol": 531.77}, "standard_deviation_of_their_initial_state_shifts_in_PBEsol_eV": 0.37, "part of the line that is screening by the other layers, in the continuum model, eV": -0.31}], "atoms_with_a_hole": [{"atom": "O152", "place": "1.2 Å outside the electrode's outer plane at interface 1", "bonds_angstrom": {"Hf164": 2.041, "Ti134": 2.129, "Ti133": 2.141, "Ti137": 2.144}, "bader_charge": -1.39, "O 1s shift, eV": {"r²SCAN": -0.38, "LAK": -0.34, "PBEsol": -0.36}, "parts_of_PBEsol's_shift_eV": {"initial_state": 0.03, "final_state": -0.39}, "O 1s binding energy from the Fermi level, eV": {"r²SCAN": 531.4, "LAK": 531.41, "PBEsol": 531.42}}, {"atom": "O141", "place": "1.5 Å outside the electrode's outer plane at interface 1", "bonds_angstrom": {"Hf153": 2.141, "Ti123": 2.172, "Hf155": 2.288, "Ti140": 2.312, "Ti139": 2.468}, "bader_charge": -1.44, "O 1s shift, eV": {"r²SCAN": 0.0, "LAK": 0.06, "PBEsol": -0.02}, "parts_of_PBEsol's_shift_eV": {"initial_state": 0.49, "final_state": -0.51}, "O 1s binding energy from the Fermi level, eV": {"r²SCAN": 531.78, "LAK": 531.81, "PBEsol": 531.75}}, {"atom": "O186", "place": "3.7 Å into the orthorhombic Hf₀.₅Zr₀.₅O₂ from the electrode's outer plane at interface 1", "bonds_angstrom": {"Hf163": 2.068, "Zr198": 2.198, "Hf161": 2.248, "Zr197": 2.281}, "bader_charge": -1.39}, {"atom": "O174", "place": "3.9 Å into the orthorhombic Hf₀.₅Zr₀.₅O₂ from the electrode's outer plane at interface 1", "bonds_angstrom": {"Hf160": 1.996, "Zr200": 2.093, "Hf161": 2.113}, "bond_angles_degrees": [112, 116, 125], "bader_charge": -1.33}, {"atom": "O188", "place": "5.2 Å into the orthorhombic Hf₀.₅Zr₀.₅O₂ from the electrode's outer plane at interface 1", "bonds_angstrom": {"Zr199": 2.134, "Zr200": 2.22, "Hf164": 2.277, "Hf236": 2.315, "Zr192": 2.412}, "bader_charge": -1.3}, {"atom": "O312", "place": "4.0 Å into the orthorhombic Hf₀.₅Zr₀.₅O₂ from the electrode's outer plane at interface 2", "bonds_angstrom": {"Zr338": 2.1, "Hf299": 2.126, "Hf302": 2.331, "Zr335": 2.432}, "bader_charge": -1.37, "O 1s shift, eV": {"r²SCAN": -0.19, "LAK": -0.17, "PBEsol": -0.2}, "parts_of_PBEsol's_shift_eV": {"initial_state": -0.14, "final_state": -0.06}, "O 1s binding energy from the Fermi level, eV": {"r²SCAN": 531.59, "LAK": 531.58, "PBEsol": 531.57}, "its_gain_of_electrons_with_the_hole_in_r²SCAN": 0.0}, {"atom": "O321", "place": "3.8 Å into the orthorhombic Hf₀.₅Zr₀.₅O₂ from the electrode's outer plane at interface 2", "bonds_angstrom": {"Zr335": 2.034, "Hf298": 2.052, "Zr334": 2.09}, "bond_angles_degrees": [113, 117, 126], "bader_charge": -1.33, "O 1s shift, eV": {"r²SCAN": -0.51, "LAK": -0.5, "PBEsol": -0.49}, "parts_of_PBEsol's_shift_eV": {"initial_state": -0.49, "final_state": 0.0}, "O 1s binding energy from the Fermi level, eV": {"r²SCAN": 531.27, "LAK": 531.25, "PBEsol": 531.28}, "its_gain_of_electrons_with_the_hole_in_r²SCAN": 0.0}, {"atom": "O350", "place": "1.9 Å into the orthorhombic Hf₀.₅Zr₀.₅O₂ from the electrode's outer plane at interface 2", "bonds_angstrom": {"Ti17": 1.923, "Zr336": 2.014, "Zr343": 2.069}, "bond_angles_degrees": [104, 120, 131], "bader_charge": -1.28, "O 1s shift, eV": {"r²SCAN": -1.45, "LAK": -1.47, "PBEsol": -1.35}, "parts_of_PBEsol's_shift_eV": {"initial_state": -1.01, "final_state": -0.34}, "O 1s binding energy from the Fermi level, eV": {"r²SCAN": 530.33, "LAK": 530.28, "PBEsol": 530.43}, "its_gain_of_electrons_with_the_hole_in_r²SCAN": -0.01}, {"atom": "O367", "place": "1.6 Å into the orthorhombic Hf₀.₅Zr₀.₅O₂ from the electrode's outer plane at interface 2", "bonds_angstrom": {"Ti1": 2.025, "Zr335": 2.138, "Ti20": 2.193, "Zr336": 2.234}, "bader_charge": -1.35, "O 1s shift, eV": {"r²SCAN": -1.15, "LAK": -1.19, "PBEsol": -1.02}, "parts_of_PBEsol's_shift_eV": {"initial_state": -0.5, "final_state": -0.52}, "O 1s binding energy from the Fermi level, eV": {"r²SCAN": 530.63, "LAK": 530.56, "PBEsol": 530.75}, "its_gain_of_electrons_with_the_hole_in_r²SCAN": -0.01}, {"atom": "O356", "place": "1.4 Å outside the electrode's outer plane at interface 2", "bonds_angstrom": {"Ti9": 2.087, "Zr339": 2.214, "Zr344": 2.28, "Ti13": 2.336, "Ti12": 2.405}, "bader_charge": -1.41, "O 1s shift, eV": {"r²SCAN": -0.46, "LAK": -0.45, "PBEsol": -0.42}, "parts_of_PBEsol's_shift_eV": {"initial_state": 0.11, "final_state": -0.53}, "O 1s binding energy from the Fermi level, eV": {"r²SCAN": 531.32, "LAK": 531.3, "PBEsol": 531.35}}], "agreement_of_the_functionals_on_those_shifts": {"margin": 0.1, "all methods": {"on_each_atom's_sign": {"agree": 6, "disagree": 0, "too_close_to_tell": 1}, "on_each_pair's_order": {"agree": 19, "disagree": 0, "too_close_to_tell": 2}}, "LAK against r²SCAN": {"on_each_atom's_sign": {"agree": 6, "disagree": 0, "too_close_to_tell": 1}, "on_each_pair's_order": {"agree": 19, "disagree": 0, "too_close_to_tell": 2}, "mean_difference": 0.0114, "mean_absolute_difference_as_percent_of_the_mean_size": 4.8, "mean_absolute_difference_in_changes_between_atoms_as_percent_of_their_mean_size": 6.7}, "PBEsol against r²SCAN": {"on_each_atom's_sign": {"agree": 6, "disagree": 0, "too_close_to_tell": 1}, "on_each_pair's_order": {"agree": 19, "disagree": 0, "too_close_to_tell": 2}, "mean_difference": 0.04, "mean_absolute_difference_as_percent_of_the_mean_size": 8.2, "mean_absolute_difference_in_changes_between_atoms_as_percent_of_their_mean_size": 10.8}}, "PBEsol's initial-state shifts of all the O atoms, with no hole": [{"layer": "orthorhombic Hf₀.₅Zr₀.₅O₂", "bonded_to": "three Ti and two Hf", "atoms": 15, "mean_eV": 0.47, "range_eV": [0.31, 0.64]}, {"layer": "orthorhombic Hf₀.₅Zr₀.₅O₂", "bonded_to": "two Hf and one Zr", "atoms": 24, "mean_eV": -0.35, "range_eV": [-0.55, -0.08]}, {"layer": "orthorhombic Hf₀.₅Zr₀.₅O₂", "bonded_to": "two Hf and two Zr", "atoms": 72, "mean_eV": 0.13, "range_eV": [-0.39, 0.58]}, {"layer": "orthorhombic Hf₀.₅Zr₀.₅O₂", "bonded_to": "three Zr and two Hf", "atoms": 1, "mean_eV": -0.33}, {"layer": "orthorhombic Hf₀.₅Zr₀.₅O₂", "bonded_to": "three Ti and one Hf", "atoms": 5, "mean_eV": 0.08, "range_eV": [0.02, 0.3]}, {"layer": "orthorhombic Hf₀.₅Zr₀.₅O₂", "bonded_to": "two Zr and one Hf", "atoms": 24, "mean_eV": -0.43, "range_eV": [-0.66, -0.32]}, {"layer": "orthorhombic Hf₀.₅Zr₀.₅O₂", "bonded_to": "three Ti and one Zr", "atoms": 9, "mean_eV": 0.0, "range_eV": [-0.11, 0.13]}, {"layer": "orthorhombic Hf₀.₅Zr₀.₅O₂", "bonded_to": "three Ti and two Zr", "atoms": 9, "mean_eV": 0.14, "range_eV": [-0.09, 0.28]}, {"layer": "orthorhombic Hf₀.₅Zr₀.₅O₂", "bonded_to": "two Ti and two Zr", "atoms": 2, "mean_eV": -0.59, "range_eV": [-0.68, -0.5]}, {"layer": "orthorhombic Hf₀.₅Zr₀.₅O₂", "bonded_to": "two Zr and one Ti", "atoms": 1, "mean_eV": -1.01}], "median minutes for one hole on 32 CPUs, with each functional starting from the last one's orbitals": {"PBEsol": 20.9, "r²SCAN": 15.6, "LAK": 16.6}, "run_times": ["single points of the ground state in VASP, in PBEsol, then r²SCAN, then LAK (374 atoms): 4,543 s on 32 vCPUs (AMD EPYC).", "single points with a core hole in VASP, in PBEsol, then r²SCAN, then LAK, 10 runs (374 atoms): 2,357 to 10,112 s each on 32 vCPUs (AMD EPYC, Intel Xeon)."]}